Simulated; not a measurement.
{"formula": "LaPdScS3", "space_group": "P2_1/m", "property": "orbital make-up of the electronic states", "method": {"name": "r²SCAN, with Löwdin's projections of the states", "program": "our DFT code", "known_error": "In our tests on 61 crystals, our DFT code and VASP agreed within 0.05 eV on a centre and 1 point on a share nine times in ten, but another choice of orbitals often changes a share by 10 to 60% of itself, and typically moves a centre by 0.1 eV, or by 0.3 for an early metal's d and 0.7 for a metal's p."}, "notes": ["Our DFT code projects the states on free atoms' orbitals, made orthogonal by Löwdin's method, and our own script averages over energy, so counts and shares are approximate.", "A shell's centre is the mean energy of the middle 80% of its filled states, over all its element's atoms, and its marks are the means around their 10% and 90% points. Its count includes its share of the bonds, so a formally empty shell has one too.", "Energies are from the Fermi level, and states are counted down to −12 eV, or −17 for La 5d, Sc 3d and S 3p. A shell may have gaps between its marks, so its centre is a mean and needn't be a level. Weight in a distant band can pull a mark far out, and the centre too.", "Densities of states are of both spins, and are converged to about 5%, except beside narrow peaks and in dips. Those at the Fermi level are averaged over about 0.1 eV, so beside a steep edge they take in its tail.", "The rest of the states lies in shells that aren't named, such as most elements' outer s, or in no orbital, as between the atoms. Most metals' empty p shells aren't projected on, so their neighbours' counts and shares take in part of that weight.", "The d shells of La and Sc are wide enough to take in part of the neighbours' states, so their weight in the filled states and at the Fermi level can be too high.", "The f shell of La is empty in the free atom, so its count is mixed in from other states, and its weight in the filled states and at the Fermi level depends much on the projection."], "caution": "The crystal's structure or ground state is in some doubt; see the notes after the results.", "structure": {"cell": {"a": 7.553, "b": 3.87, "c": 8.696, "beta": 106.8}, "sites": [["La", "2e", 0.2245, 0.25, 0.2601], ["Pd", "2e", 0.1279, 0.25, 0.5739], ["Sc", "2e", 0.6892, 0.25, 0.1739], ["S", "2e", 0.0855, 0.25, 0.8549], ["S", "2e", 0.5639, 0.25, 0.863], ["S", "2e", 0.6947, 0.25, 0.4673]], "relaxed_in": "r²SCAN", "starting_structure": "a calculated one from the Alexandria database"}, "values": {"filled_shells": {"La 5d": {"electrons_per_atom": 1.8, "centre_eV": null, "lower_mark_eV": null, "upper_mark_eV": -1.3}, "La 4f": {"electrons_per_atom": 0.2, "centre_eV": -2.83, "lower_mark_eV": -4.9, "upper_mark_eV": -0.9}, "Pd 4d": {"electrons_per_atom": 9.2, "centre_eV": -2.9, "lower_mark_eV": -5.1, "upper_mark_eV": -1.3}, "Sc 3d": {"electrons_per_atom": 1.7, "centre_eV": null, "lower_mark_eV": null, "upper_mark_eV": -1.3}, "S 3p": {"electrons_per_atom": 4.7, "centre_eV": -4.05, "lower_mark_eV": -5.6, "upper_mark_eV": -2.0}}, "states_at_the_fermi_level_per_eV_per_atom": 0.097, "mean_states_per_eV_per_atom_in_ranges_from_the_fermi_level": {"−1.5 to 0 eV": 0.3, "−0.3 to 0 eV": 0.15, "0 to 0.3 eV": 0.13, "0 to 1.5 eV": 0.32}, "shares_at_the_fermi_level_percent": {"Pd 4d": 31, "S 3p": 24, "La 5d": 17, "Sc 3d": 17, "La 4f": 4, "the rest": 6}, "states_at_the_fermi_level_per_eV_per_atom_of_its_element": {"La 5d": 0.1, "La 4f": 0.023, "Pd 4d": 0.18, "Sc 3d": 0.1, "S 3p": 0.047}}, "ground_state": {"method": "r²SCAN", "program": "our DFT code", "energy_above_hull_meV_per_atom": 70, "magnetic_order": "none"}, "notes_on_the_results": {"notes": ["Part of La 5d lies far down, among the s bands, which pull its lower mark down to −11.9 eV, and can pull its centre too, which comes out at −4.49 eV, so neither is given as a value.", "Part of Sc 3d lies far down, among the s bands, which pull its lower mark down to −9.5 eV, and can pull its centre too, which comes out at −3.76 eV, so neither is given as a value.", "Within 1.5 eV of the Fermi level the density of states, per eV and atom and averaged over about 0.1 eV, is highest (1.16) at the upper end of that range. Within 1.5 eV of the Fermi level it is lowest (0.081) at +0.05 eV.", "The remaining notes are on the crystal's structure and ground state.", "The ground state's bands, in r²SCAN, touch or overlap only slightly, and that functional can close a real gap."]}, "run_times": {"this_property": ["Our DFT code, r²SCAN single point with density of states (12 atoms, 225 k-points, 1,224-point k-mesh for the density of states): 36 s on 16 vCPUs (AMD EPYC)."]}}